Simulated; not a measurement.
{"film": "amorphous In–Ga–Sn oxide (In:Ga:Sn = 1:1:1)", "defect": "an oxygen vacancy", "series": "Oxygen vacancies in amorphous In–Ga–Sn oxide (In:Ga:Sn = 1:1:1), from site to site", "method": "Plane-wave PAW DFT in our DFT code, at the one k-point (¼, ¼, ¼) and at the film's own fixed lattice. r²SCAN found the structures, with the middle of a smooth cutoff at 330 eV in the searches and then at 540 eV. HSE06, DD-PBE0 and HISS are single points at those structures, at 510 eV. DD-PBE0 has 1/ε∞ = 0.269 of exact exchange, by the film's calculated ε∞, and HISS is a double range-separated hybrid. An even number of electrons was relaxed without spin, and then tested for a lower magnetic state in r²SCAN, but in the hybrids only at saddles with a narrow gap. \"HSE06, relaxed\" is no single point, but has each structure converged again in HSE06. At each charge DFT relaxed starting structures about the site, and for a full shell that stayed there a learned potential proposed more. The lowest form at the site was taken, which needn't be the lowest in the cell. Where hops were searched, it then settled, step by step, into any lower minimum that it reaches with its electrons kept, either over less than 0.2 eV or, if that minimum is no hop away, by a way no higher than its lowest hop. Values are for the settled form unless they say otherwise. A vacancy lies at that O site of the perfect film which is left over when all O are matched to those by the least movement, so it can move while trapped electrons stay on some of the same metals. An ionised one often settles at another site, and its main level then includes that move. Annealing, which wasn't done, would let an ionised one find lower sites and the glass close up further about it, and so raise its levels. Where no other start held two electrons, some moved metals or an O by 1 to 3 Å to make room for them, and how fast such a form arises is unknown. A formation energy has the Fermi level at the conduction edge, counts O from ½O₂ and H from ½H₂ at rest, and has Kumagai and Oba's correction for a charge's images. A level (q/q′) is the Fermi level at which those charges tie. Levels are counted from the same method's conduction edge in the perfect cell, with its atoms at rest, so a negative one is in the gap and a positive one in the band. That edge is at Γ, from a 2×2×2 mesh. Electrons that spread over more than a quarter of the atoms are the band's, and give no value. Atoms' shares and charges, lengths and harmonic wavenumbers are r²SCAN's. A free energy adds the ideal gas and three modes for each atom that comes or goes, and no other change in the film's vibrations or edges. To see whether the glass itself had relaxed, each full shell's form was undone, with any missing O put back in the best of up to 25 holes. A form one hop away wasn't, and may include such a gain. It's the end of one of the lowest few hops, and others may end lower. A metal counts as bonded to O and to H within 2.65 and 2.45 Å for In, 2.35 and 2.2 Å for Ga and 2.6 and 2.35 Å for Sn. A bond to O is broken or made if it passes that by 0.15 Å on both sides. Coordinates are in Å from the O, the vacant site, the H or the middle of two H.", "film's_making": "The film is modelled by 6 cubic and periodic cells of 152 atoms, with no surface and no hydrogen of their own. They're fully oxidised (In at +3, Ga at +3, Sn at +4), so no cation dopes them, and they have no carriers. A learned potential cooled each from a melt, at 30 K/ps from 1,900 to 700 K, at no pressure. Its cations began mixed at random, and cells so small can't show whether they would separate. r²SCAN relaxed the cells to zero pressure, though a cube keeps a shear stress, mostly of 1 to 2 GPa, and aged them: it put a vacancy (neutral, and +2) or a proton at each O, or a hydride beside each metal atom, relaxed, undid that and relaxed again, and kept forms that were over 0.04 eV lower with no O–O or metal–metal bond. A wider search can still find lower ones. A sputtered or ALD film isn't made so, and its structure may differ.", "known_errors": "A random sample of defects was repeated, across some tens of amorphous oxides of In or Sn with various other cations. At the same structures, 34 r²SCAN levels differed in VASP by 0.03 eV, and 70 formation energies by 0.05 (root mean squares; 2 and 4% of the gap). From each method's conduction edge, 136 levels lay on average 0.53 eV higher in r²SCAN than in the RPA with G₀W₀'s edge, and 0.38 higher in HSE06 (20 and 14% of G₀W₀'s gap). DD-PBE0's and HISS's differed from the RPA's by 2 and 4% of it (root mean squares), though their gaps are 19 and 23% wider. None of those was a one-electron level, or that of a hydroxyl's own search. The following tests are of the same methods in amorphous In–Ga–Zn oxides, and not in this film. At 34 sites r²SCAN's search was repeated with twice the effort and another seed. Of their 60 forms, 49 kept their energy within 0.05 eV. Seven came out lower, by up to 0.4 eV (about 30% of r²SCAN's gap), and four higher, by up to 0.75. Forms in five compositions were relaxed again in cells eight times as large, in r²SCAN at the lower cutoff and with no new search. Some bare vacancies then gave their electrons to the band, and fell by 0.4 to 1.5 eV (30% of r²SCAN's gap or more), so the small cell can hold forms that a film wouldn't. They were all three neutral ones whose filled level lay within 0.3 eV of the conduction edge, three of 13 from there to 0.7, and seven of nine at +1 within 0.6, but none of 13 deeper forms. With electrons kept at the defect, 39 levels moved by 0.05 eV (root mean square; 4% of that gap), and 81 formation energies by 0.06, but 20 others, in which more than five atoms move over 0.5 Å, by 0.18 (15%). Where the ionised vacancy barely stays at its site, how far it settles depends on the search. ", "lab_check": "Nothing that this method gives for defects in this film has been checked against measurements. Against six measured amorphous oxides with Sn or Mg, HSE06's gaps were on average 31% too narrow, and HISS's and DD-PBE0's 12 and 15% off (root mean squares). What follows is of the same method in oxides of In, Ga and Zn alone. We found no measured thermodynamic level or formation energy of this defect in an amorphous film, so those and their trends with composition are unchecked. In crystalline ZnO, each method makes the vacancy deep, with no stable +1 charge, as is observed. Its filled level's depth there was 32% (1.0 eV) less than its absorption peak's energy in HSE06, which misses our bar of 0.8 eV, and 9 to 11% less in DD-PBE0 and HISS. With no bar set, 53 neutral vacancies' filled levels in amorphous InGaZnO₄ were compared with the mean optical depths of states in two sorts of transistor, which were put down to vacancies only by comparison with DFT. On average HSE06's were 17 and 31% too shallow, DD-PBE0's 36 and 13% too deep, and HISS's within 15%. HSE06's gap of amorphous InGaZnO₄ is 21% under measured ones, and DD-PBE0's and HISS's are 8 to 9% over.", "cell": {"atoms": "In19 Ga19 Sn19 O95", "side_Å": 12.4, "film's_density_g/cm³": 6.24}, "site": "cell 4, site 117 (InGaSn), an O that was chosen at random, apart from its cell's others", "that_O_in_the_perfect_film": {"its_metals_(and_how_many_O_each_has)": "Ga at 1.84 Å (4 O), Sn at 2.07 Å (6 O), In at 2.11 Å (6 O)", "Bader_charge_e": -1.33, "electron's_potential_energy_over_the_mean_at_O_eV": 0.36, "atoms_within_3.5_Å_xyz": "O 0.00 0.00 0.00; Ga -1.57 -0.32 -0.89; Sn 0.89 1.83 -0.38; In 1.43 -0.96 1.22; O 1.74 1.17 1.39; O -0.35 1.35 -2.17; O -0.79 -1.21 -2.36; Ga 0.76 -0.16 -2.77; O -2.82 0.83 -0.17; O 2.20 0.94 -1.77; O 0.45 -2.83 0.81; O -2.41 -1.77 0.08; O -0.71 2.89 0.23; Ga -1.79 2.07 1.55; O -0.33 -1.25 2.86"}, "cell's_gap_eV": {"r²SCAN": 1.4, "HSE06": 2.44, "DD-PBE0": 3.32, "HISS": 3.42, "HSE06, relaxed": 2.53}, "calculated_static_permittivity_in_the_correction": 13.7, "charges": [{"charge": "+2", "starting_structures": "28, of which 11 went to another place or bonding", "has_settled_at_another_O_site": {"its_metals_(and_how_many_O_each_has)": "Ga at 1.79 Å (4 O), Ga at 1.86 Å (4 O), In at 2.29 Å (6 O)", "Bader_charge_e": -1.29, "electron's_potential_energy_over_the_mean_at_O_eV": 0.52}, "from_the_chosen_site_Å": 4.8, "film's_change": {"furthest_move": "O by 2.61 Å", "move_over_0.5_Å": "8 O and 2 Ga", "bonds_broken": "5 In–O and 3 Ga–O", "bonds_made": "3 In–O, 5 Ga–O and 1 Sn–O"}, "atoms_within_3.5_Å_xyz": "Ga 1.14 -0.04 1.55; O -0.06 -1.42 1.41; Ga -0.17 1.97 -0.32; O 1.54 1.31 0.17; O 2.33 -1.07 0.22; O -2.50 -0.70 0.40; In 0.70 -2.54 -0.30; O -0.09 1.64 -2.13; O -1.72 2.07 0.68; O -0.08 1.03 2.58; In -2.02 0.33 2.19; O 0.69 -2.25 -2.37; Sn 3.20 0.32 -0.98", "formation_energy_eV": {"r²SCAN": 1.56, "HSE06": 1.77, "DD-PBE0": 2.59, "HISS": 3.08, "HSE06, relaxed": 1.87}, "of_which_the_images'_correction_in_r²SCAN_eV": 0.37, "formation_energy_at_the_chosen_site,_before_it_settles_eV": {"r²SCAN": 2.53, "HSE06": 2.75, "DD-PBE0": 3.57, "HISS": 4.08, "HSE06, relaxed": 2.86}}, {"charge": "+1", "starting_structures": "3, of which 3 gave electrons to the conduction band", "no_form": "r²SCAN found none here, and the hybrids weren't tried."}, {"charge": "0", "starting_structures": "37, of which 23 gave electrons to the conduction band", "trapped_electrons": {"of_the_highest_filled_level": "Sn with 5 O has 26% (and gains 0.82 e)"}, "has_settled_at_another_O_site": {"its_metals_(and_how_many_O_each_has)": "Ga at 1.97 Å (5 O), Sn at 2.03 Å (6 O), Sn at 2.23 Å (6 O)", "Bader_charge_e": -1.31, "electron's_potential_energy_over_the_mean_at_O_eV": 0.25}, "from_the_chosen_site_Å": 2.58, "film's_change": {"furthest_move": "O by 2.46 Å", "move_over_0.5_Å": "1 O", "bonds_broken": "1 Ga–O and 1 Sn–O", "bonds_made": "1 In–O"}, "atoms_within_3.5_Å_xyz": "Sn -0.33 0.83 -1.67; Ga 1.22 -1.57 -0.61; O 2.25 -0.31 0.39; O -0.40 -2.41 -0.15; O 0.40 -1.19 2.13; Ga -1.21 -1.70 1.41; Sn 1.42 0.67 2.09; O 1.03 -0.77 -2.32; O -0.40 1.46 2.34; O -0.68 2.75 -0.58; O 2.03 2.19 0.82; O -2.34 0.07 -2.05; O 1.67 2.06 -1.82; O -2.56 -0.60 1.96; Sn 3.23 1.19 -0.63", "trapped_electrons'_Kohn–Sham_level_eV": {"r²SCAN": -0.07, "HSE06": -0.42, "DD-PBE0": -1.14, "HISS": -0.71, "HSE06, relaxed": -0.75}, "formation_energy_eV": {"r²SCAN": 3.24, "HSE06": 3.06, "DD-PBE0": 3.14, "HISS": 3.57, "HSE06, relaxed": 3.03}, "formation_energy_at_the_chosen_site,_before_it_settles_eV": {"r²SCAN": 3.99, "HSE06": 3.84, "DD-PBE0": 3.94, "HISS": 4.5, "HSE06, relaxed": 3.82}}], "level_(+2/0)_from_the_conduction_edge_eV": {"r²SCAN": 0.84, "HSE06": 0.65, "DD-PBE0": 0.28, "HISS": 0.24, "HSE06, relaxed": 0.58}, "stable_charge_at_the_conduction_edge,_before_any_hop": {"r²SCAN": "+2", "HSE06": "+2", "DD-PBE0": "+2", "HISS": "+2", "HSE06, relaxed": "+2"}, "those_methods_agree_on_it": true, "levels_with_every_charge_at_the_chosen_site_eV": {"(+2/0)": {"r²SCAN": 0.73, "HSE06": 0.55, "DD-PBE0": 0.18, "HISS": 0.21, "HSE06, relaxed": 0.48}}, "notes": ["At charge +2, the film doesn't go back once the defect is undone, but in r²SCAN stays 0.41 eV over where it began.", "At charge 0, in r²SCAN, the highest filled level lies over the conduction edge or within 0.3 eV of it, so in a larger cell the band may take its electrons.", "At charge 0, r²SCAN's search found a way under 0.2 eV high on which it gives electrons to the conduction band.", "At charge +2, a plain relaxation, as the O left it, took the vacancy to another site, and lower than its form at the chosen site settled, so it settled from there instead."], "note_on_the_runs": "A run of rough relaxations has up to four, with the time of all and the steps of the longest.", "run_times": ["rough r²SCAN relaxations of a search, in our DFT code, 38 runs (151 to 152 atoms): 59 to 1,402 s each on 4 vCPUs (AMD EPYC, Intel Xeon).", "relaxations with a learned potential, and not DFT, 2 runs (151 atoms): 4 to 10 s each on one shared H100.", "r²SCAN relaxation and single point, in our DFT code, 6 runs (151 to 152 atoms): 216 to 672 s each on 8 vCPUs (Intel Xeon).", "single points in HSE06, DD-PBE0, HISS, with the search for lower states, in our DFT code, 5 runs (151 to 152 atoms): 38 to 67 s each on one H100.", "HSE06 relaxation and single point, in our DFT code, 5 runs (151 to 152 atoms): 22 to 29 s each on one H100.", "the molecule O₂ in each method, in our DFT code (2 atoms): 188 s on 8 vCPUs (Intel Xeon).", "r²SCAN force constants by finite differences, in our DFT code (152 atoms): 135 s on 8 vCPUs (AMD EPYC).", "single points in r²SCAN, HSE06, DD-PBE0, HISS, with the search for lower states, in our DFT code (152 atoms): 108 s on one H100.", "single points in HSE06, with the search for lower states, in our DFT code (152 atoms): 40 s on one H100."]}